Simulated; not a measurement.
{"film": "amorphous Ga–Zn oxide (Ga:Zn = 1:2)", "defect": "one N in place of an O", "series": "N atoms in place of O in amorphous Ga–Zn oxide (Ga:Zn = 1:2), from site to site", "method": "Plane-wave PAW DFT in our DFT code, at the one k-point (¼, ¼, ¼) and at the film's own fixed lattice. r²SCAN found the structures, with the middle of a smooth cutoff at 330 eV in the searches and then at 540 eV. HSE06, DD-PBE0 and HISS are single points at those structures, at 510 eV. DD-PBE0 has 1/ε∞ = 0.302 of exact exchange, by the film's calculated ε∞, and HISS is a double range-separated hybrid. An even number of electrons was relaxed without spin, and then tested for a lower magnetic state in r²SCAN, but not in the hybrids. \"HSE06, relaxed\" is no single point, but has each structure converged again in HSE06. At each charge DFT relaxed starting structures about the site. Where a first round of those gave a form of the wanted sort, with an even number of electrons, a learned potential proposed more. The lowest form of that sort was taken, which needn't be the lowest in the cell. Where hops were searched, it then settled, step by step, into any lower minimum that it reaches with its charge kept, either over less than 0.2 eV or, if that minimum is no hop away, by a way no higher than its lowest hop. The film wasn't annealed about it. At −1 it's the ion N³⁻ at the chosen O's site, or within 2.5 Å of it. At 0 that N has one hole, and at +1 it's bonded to a neighbouring O, wherever the two then lie. A lone N with two holes, or one that is bonded to several O, wasn't searched. A single hole counts as trapped if two atoms have at least 0.45 of its spin in r²SCAN, by Hirshfeld's moments. r²SCAN tends to spread a hole, and to distort the film too little about it. It may find none where a hybrid would, and the hybrids' single points may bind one too weakly. That, or a missed form, would make the correlation energy U too low. A formation energy has the Fermi level at the same method's conduction edge, counts N from ½N₂ and O from ½O₂ at rest, and has Kumagai and Oba's correction for a charge's images. A level (q/q′) is the Fermi level at which those charges' lowest forms tie. Unless they say otherwise, levels are counted from the same method's conduction edge in the perfect cell, with its atoms at rest, so a positive one is in the band. The valence edge is that cell's highest filled level, and a level under it means that the holes would rather be in the band. Two charges' forms may lie at different places, and what is calculated from both then includes the energy of that move. The edges are from a 2×2×2 mesh through Γ. Electrons that spread over more than a quarter of the atoms are the band's, and give no value. Atoms' charges and spins, lengths and harmonic wavenumbers are r²SCAN's, the last with all but the defect's own atoms held. A free energy adds the ideal gases, those atoms' modes and an O₂'s spin states, less the chosen O's three modes for each O of the film that those atoms include or replace, and no other change in the film's vibrations or edges. To see whether the glass itself had relaxed, each of r²SCAN's forms was undone and relaxed, which can miss a gain. A form one hop away wasn't, and may include one. It's the end of a hop that was recorded, and others may end lower. In, Ga and Zn count as bonded to O, F or N within 2.65, 2.35 and 2.5 Å, and to Cl within 0.35 more. Two anions are bonded within 2.1 Å, or 2.3 with Cl. A metal's count of O leaves out an added O₂. Its bond to O is broken or made if it passes that length by 0.15 Å on both sides. Coordinates are in Å from the middle of the defect's anions, or from the O that has most of a lone hole, as are a form's distances to the chosen site and to other forms. The film's change leaves out any atom that is added or taken out, with its bonds.", "film's_making": "The film is modelled by 7 cubic, periodic and stoichiometric cells of 156 atoms, with no surface and no hydrogen of their own. A learned potential cooled each from a melt, at 30 K/ps from 1,900 to 700 K, at no pressure. Most compositions were cooled more slowly, but those like this one then tend to crystallise. 1 more of this film's cells was dropped for beginning to crystallise. r²SCAN relaxed the cells to zero pressure, though a cube keeps a shear stress of about 1 GPa, and aged them: it put a vacancy (neutral, and +2) or a proton at each O, or a hydride beside each metal atom, relaxed, undid that and relaxed again, and kept any form that was over 0.04 eV lower with no O–O or metal–metal bond. A wider search can still find lower ones. A sputtered or ALD film isn't made so, and its structure may differ.", "known_errors": "At 30 sites of ten such defects in three compositions, r²SCAN's search was repeated with up to twice the starts and other random shakes. Of their 55 forms, 51 kept their energy within 0.05 eV. The other four differed by 0.3 to 0.5 eV (20 to 35% of r²SCAN's mean gap), two each way, so a search can miss a lower form. In cells four times as large, relaxed again in r²SCAN at the lower cutoff and with no new search, 55 formation energies moved by 0.13 eV, and 39 levels by 0.12 (root mean squares; both about 9% of that gap). Those of charged added O, of two holes and of two trapped electrons moved by up to 0.5. At the same structures, 16 r²SCAN levels differed in VASP by 0.04 eV, and 47 formation energies by 0.08 (root mean squares; 3 and 6% of that gap). From each method's conduction edge, 27 two-electron levels of added O, and of N, F or Cl in an O's place, lay on average 0.60 eV higher in r²SCAN than in the RPA with G₀W₀'s edge, and 0.42 higher in HSE06 (20 and 14% of G₀W₀'s gap). DD-PBE0's and HISS's differed from the RPA's by 2 and 4% of it (root mean squares).", "lab_check": "No energy or level of this defect in an amorphous film was compared with a measurement, so those and their trends with composition are unchecked. In crystals, the enthalpies of making Zn₃N₂, GaN and InN from their metals' oxides and N₂, with O₂ given off, were compared with measured ones, at 298 K and with r²SCAN's harmonic modes. HSE06's were 8% too low (0.39 eV for each N; a root mean square), which misses our bar of 0.2 eV, DD-PBE0's 8%, r²SCAN's 6% and HISS's 3%. HSE06's changes between metals were off by 22% of the measured changes, within our bar of 50%. In crystalline ZnO, the (0/−1) level's depth under the conduction edge was compared with a measured optical threshold. HSE06's was 45% too shallow (0.95 eV), which misses our bar of 0.3 eV, r²SCAN's 72%, DD-PBE0's 30% and HISS's 27%, though a threshold can overstate a level's depth. There HSE06 puts most of the neutral form's hole on N, as is observed. The level's change between oxides is unchecked. HSE06's gap of amorphous InGaZnO₄ is 21% under measured ones, and DD-PBE0's and HISS's are 8 to 9% over.", "cell": {"atoms": "Ga24 Zn48 O84", "side_Å": 12.54, "film's_density_g/cm³": 5.14}, "site": "cell 6, site 73 (GaZn2), an O that was chosen at random, apart from its cell's others", "that_O_in_the_perfect_film": {"its_metals_(and_how_many_O_each_has)": "Ga at 1.82 Å (4 O), Zn at 1.92 Å (4 O), Zn at 1.99 Å (4 O)", "Bader_charge_e": -1.32, "electron's_potential_energy_over_the_mean_at_O_eV": 0.64, "atoms_within_3.5_Å_of_it_xyz": "O 0.00 0.00 0.00; Ga -1.28 -0.64 1.12; Zn 1.86 0.16 -0.45; Zn -0.51 1.22 -1.49; O 1.38 1.60 -1.77; O -2.76 -0.99 0.09; O -1.80 0.82 2.18; O -0.89 -2.00 2.24; O -1.43 2.77 -0.65; O -1.47 0.27 -2.87; Zn -2.56 -0.87 -1.79; Zn -0.06 1.43 3.07; Zn -1.92 2.50 1.26; O 3.08 1.06 1.01"}, "cell's_gap_eV": {"r²SCAN": 1.54, "HSE06": 2.76, "DD-PBE0": 3.98, "HISS": 3.66, "HSE06, relaxed": 2.77}, "calculated_static_permittivity_in_the_correction": 10.6, "charges": [{"charge": "+1", "starting_structures": "42, of which 1 shared their charge with a band, or had no bond to hold it", "it_is": "N bonded to an O", "bonds": ["O–N at 1.534 Å"], "its_anions": [{"atom": "O", "its_metals_(and_how_many_O_each_has)": "Zn at 1.97 Å (4 O), Zn at 2.24 Å (4 O)", "Bader_charge_e": -0.85}, {"atom": "N", "its_metals_(and_how_many_O_each_has)": "Zn at 1.91 Å (3 O), Ga at 1.93 Å (3 O), Zn at 2.01 Å (3 O)", "Bader_charge_e": -0.92}], "from_the_chosen_site_Å": 1.28, "film's_change": {"furthest_move": "O by 1.71 Å", "move_over_0.5_Å": "3 O and 2 Zn", "bonds_broken": "2 Zn–O", "bonds_made": "3 Zn–O"}, "atoms_within_3.5_Å_xyz": "O 0.11 0.64 0.41; N -0.11 -0.64 -0.41; Zn 1.64 -1.39 -0.48; Ga -1.59 -1.56 0.43; Zn -0.23 0.11 2.28; Zn -0.59 0.05 -2.23; Zn -1.98 1.42 0.32; O -2.15 -0.11 1.49; Zn 0.10 2.47 -1.41; O -1.69 1.70 -1.55; O 2.98 0.06 0.34; O 0.84 1.19 -2.75; O 1.54 3.01 -0.29; Ga 2.76 1.90 0.55", "its_own_atoms'_wavenumbers_cm⁻¹": [740, 685, 557, 440, 331, 276], "highest_filled_Kohn–Sham_level,_where_it's_over_the_valence_edge_and_lies_at_the_defect,_from_the_conduction_edge_eV": {"HSE06": -2.61, "DD-PBE0": -3.8, "HISS": -3.48, "HSE06, relaxed": -2.5}, "formation_energy_eV": {"r²SCAN": 6.05, "HSE06": 6.33, "DD-PBE0": 6.87, "HISS": 6.92, "HSE06, relaxed": 6.32}, "of_which_the_images'_correction_in_r²SCAN_eV": 0.13, "to_add_for_a_free_energy_eV": {"against": "1 bar of N₂ and 0.2 bar of O₂"}}, {"charge": "0", "starting_structures": "8, of which 1 shared their charge with a band, or had no bond to hold it", "its_anions": [{"atom": "N", "its_metals_(and_how_many_O_each_has)": "Zn at 1.88 Å (3 O), Ga at 1.94 Å (3 O), Zn at 1.99 Å (3 O)", "Bader_charge_e": -1.13, "spin": 0.8}], "atoms_with_at_least_0.1_of_the_hole's_spin": [{"atom": "N", "its_metals_(and_how_many_O_each_has)": "Zn at 1.88 Å (3 O), Ga at 1.94 Å (3 O), Zn at 1.99 Å (3 O)", "Bader_charge_e": -1.13, "spin": 0.8, "is_the_defect's_own_atom": true}], "from_the_chosen_site_Å": 0.13, "film's_change": {"furthest_move": "O by 1.51 Å", "move_over_0.5_Å": "4 O and 1 Zn", "bonds_broken": "1 Zn–O", "bonds_made": "1 Ga–O and 1 Zn–O"}, "atoms_within_3.5_Å_xyz": "N 0.00 0.00 0.00; Zn 1.77 -0.56 0.32; Ga -1.39 -0.65 1.18; Zn -0.46 1.26 -1.46; O -1.84 0.80 2.26; O -2.86 -1.00 0.16; O -1.46 0.17 -2.76; O -1.58 2.69 -0.55; O -1.08 -2.06 2.28; Zn -2.63 -0.93 -1.74; O 3.13 0.80 1.18; O 2.15 -1.81 2.03; Zn -2.03 2.48 1.34", "formation_energy_eV": {"r²SCAN": 4.3, "HSE06": 4.45, "DD-PBE0": 4.46, "HISS": 4.55, "HSE06, relaxed": 4.45}}, {"charge": "−1", "starting_structures": "34", "it_is": "a nitride ion", "its_anions": [{"atom": "N", "its_metals_(and_how_many_O_each_has)": "Zn at 1.86 Å (3 O), Ga at 1.91 Å (3 O), Zn at 2.02 Å (3 O), Zn at 2.08 Å (3 O)", "Bader_charge_e": -1.53}], "from_the_chosen_site_Å": 0.5, "film's_change": {"furthest_move": "O by 1.45 Å", "move_over_0.5_Å": "4 O and 2 Zn", "bonds_broken": "2 Zn–O", "bonds_made": "1 Ga–O and 1 Zn–O"}, "atoms_within_3.5_Å_xyz": "N 0.00 0.00 0.00; Zn 1.63 -0.88 -0.12; Ga -1.49 -0.91 0.77; Zn -0.47 0.97 -1.70; Zn 0.12 1.01 1.81; O -2.01 0.54 1.88; O -1.70 2.44 -0.95; O -2.94 -1.27 -0.29; Zn -2.15 2.21 0.95; O -1.22 -2.38 1.83; O 3.16 0.56 0.82; O -0.35 2.90 1.59; O 2.09 -2.11 1.66; O -1.38 -0.12 -3.13; Zn -0.08 3.42 -0.35", "its_own_atoms'_wavenumbers_cm⁻¹": [699, 547, 416], "highest_filled_Kohn–Sham_level,_where_it's_over_the_valence_edge_and_lies_at_the_defect,_from_the_conduction_edge_eV": {"HSE06": -2.33, "DD-PBE0": -3.5, "HISS": -3.12, "HSE06, relaxed": -2.36}, "formation_energy_eV": {"r²SCAN": 3.8, "HSE06": 3.63, "DD-PBE0": 3.2, "HISS": 3.57, "HSE06, relaxed": 3.61}, "of_which_the_images'_correction_in_r²SCAN_eV": 0.13, "to_add_for_a_free_energy_eV": {"against": "1 bar of N₂ and 0.2 bar of O₂"}}], "between_the_charges'_forms_in_r²SCAN_Å": {"+1 and 0": 1.3, "+1 and −1": 0.8, "0 and −1": 0.5}, "levels_from_the_conduction_edge_eV": {"(+1/−1)": {"r²SCAN": -1.12, "HSE06": -1.35, "DD-PBE0": -1.84, "HISS": -1.67, "HSE06, relaxed": -1.36}, "(+1/0)": {"r²SCAN": -1.75, "HSE06": -1.88, "DD-PBE0": -2.41, "HISS": -2.36, "HSE06, relaxed": -1.87}, "(0/−1)": {"r²SCAN": -0.5, "HSE06": -0.83, "DD-PBE0": -1.26, "HISS": -0.98, "HSE06, relaxed": -0.84}}, "those_levels_over_the_valence_edge_eV": {"(+1/−1)": {"r²SCAN": 0.42, "HSE06": 1.41, "DD-PBE0": 2.14, "HISS": 1.99, "HSE06, relaxed": 1.42}, "(+1/0)": {"r²SCAN": -0.21, "HSE06": 0.89, "DD-PBE0": 1.57, "HISS": 1.3, "HSE06, relaxed": 0.9}, "(0/−1)": {"r²SCAN": 1.04, "HSE06": 1.94, "DD-PBE0": 2.72, "HISS": 2.68, "HSE06, relaxed": 1.93}}, "correlation_energy_U,_the_second_electron's_level_less_the_first's_eV": {"r²SCAN": 1.25, "HSE06": 1.05, "DD-PBE0": 1.15, "HISS": 1.38, "HSE06, relaxed": 1.03}, "stablest_of_these_charges_at_the_conduction_edge,_before_any_hop": {"r²SCAN": "−1", "HSE06": "−1", "DD-PBE0": "−1", "HISS": "−1", "HSE06, relaxed": "−1"}, "those_methods_agree_on_it": true, "formation_energy_of_this_site's_bare_vacancy,_before_any_settling_elsewhere,_by_charge_eV": {"+2": {"r²SCAN": 4.67, "HSE06": 5.14, "DD-PBE0": 6.2, "HISS": 6.14, "HSE06, relaxed": 5.16}, "0": {"r²SCAN": 3.94, "HSE06": 3.8, "DD-PBE0": 3.9, "HISS": 4.2, "HSE06, relaxed": 3.79}}, "energy_of_filling_it_from_½N₂,_with_electrons_at_the_conduction_edge_eV": {"from charge 0 to −1": {"r²SCAN": -0.13, "HSE06": -0.18, "DD-PBE0": -0.7, "HISS": -0.63, "HSE06, relaxed": -0.18}, "from charge +2 to −1": {"r²SCAN": -0.87, "HSE06": -1.51, "DD-PBE0": -3.0, "HISS": -2.57, "HSE06, relaxed": -1.56}}, "notes": ["In r²SCAN the level (+1/0) is under the valence edge, so that charge's holes would rather be in the band."], "note_on_the_runs": "A run of rough relaxations has up to four, with the time of all and the steps of the longest.", "run_times": ["rough r²SCAN relaxations of a search, in our DFT code, 52 runs (156 atoms): 72 to 2,989 s each on 4 vCPUs (AMD EPYC, Intel Xeon).", "relaxations with a learned potential, and not DFT, 2 runs (156 atoms): 5 s each on one shared H100.", "r²SCAN relaxation and single point, in our DFT code, 7 runs (156 atoms): 178 to 359 s each on 8 vCPUs (AMD EPYC, Intel Xeon).", "single points in HSE06, DD-PBE0, HISS, with the search for lower states, in our DFT code, 4 runs (156 atoms): 41 to 93 s each on one H100.", "HSE06 relaxation and single point, in our DFT code, 4 runs (156 atoms): 21 to 38 s each on one H100.", "r²SCAN force constants by finite differences, in our DFT code, 3 runs (156 atoms): 184 to 594 s each on 8 vCPUs (AMD EPYC, Intel Xeon).", "the molecule N₂ in each method, with its modes, in our DFT code (2 atoms): 148 s on 8 vCPUs (AMD EPYC).", "the molecule O₂ in each method, in our DFT code (2 atoms): 43 s on one H200.", "single points in r²SCAN, HSE06, DD-PBE0, HISS, with the search for lower states, in our DFT code (156 atoms): 105 s on one H100.", "single points in HSE06, with the search for lower states, in our DFT code (156 atoms): 33 s on one H100."]}